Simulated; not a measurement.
{"what": "The least recoil energy that knocks Zr off a surface, as in sputtering and in the ion step of plasma atomic layer etching", "surface": "bare monoclinic ZrO₂(-111), then modified (O replaced by 2 F: 1 in the cell, or 0.8 per nm²)", "kick": "It's given to the Zr atom, along the outward normal.", "series": "Other records change the material, its ending, the modifier, its coverage, the kicked atoms or the angle.", "method": "Born–Oppenheimer molecular dynamics in plane-wave PAW DFT, with r²SCAN in VASP, a cutoff of 400 eV and no dipole correction. It has Γ alone, Gaussian smearing of 0.08 eV, whose free energy it follows, and the PAW files F, O and Zr_sv.", "search": "The kicked atoms are given one common velocity, and the rest start still, at 0 K. Velocity Verlet moves them on VASP's forces, with no thermostat and a time step that keeps each move under about 0.1 Å. As bonds stretch, the electrons are solved again from spin-polarised starts, and a lower state is taken. A trial near the threshold then goes back to about where that state became the lower. The energy that it still gains is added to the outward motion of the kicked atoms and their ligands. A trial ends once the leading atom has turned back, or has come clear, with whatever it carries, by 2.5 Å more than the covalent radii's sum and at least 4 Å, or by 0.8 Å less once it's over the whole slab and pulled by under 0.2 eV/Å. One that does neither in 1.6 ps or 700 steps, or that nears the slab's next image, counts as not leaving. One that is clear counts as leaving if it has energy to spare. That is its kinetic energy along the normal, less the binding that remains and the numerical drift of the total energy, of which a hot molecule, or one with atoms that weren't kicked, is charged only its rise's share. The binding comes from the slab and the fragment calculated apart, each neutral and as it stands. Kicks are tried until one that takes it off and one that doesn't lie within 6%. That assumes that a stronger kick never does less, which can fail where the atom runs into others or can take them with it. Where that seemed likely, a weaker kick was tried too.", "limits": "This is one site and one direction, and counts only the first flight. What leaves is taken to be neutral, and the electrons stay in their lowest state that was found. Their total spin is free to change, which a real flight may be too quick for, and would then cost more. There are no vibrations, which would spread the threshold, and no spin–orbit coupling, which would lower it for a heavy open-shell atom. It isn't the ion energy at which sputtering begins, since an ion passes on only part of its energy, and that has to be turned outwards.", "check_against_measurements": "Three thresholds in r²SCAN were checked against electron-beam damage. A threshold's largest part is the energy to free an atom, which was checked by 24 elements' cohesive energies, without zero-point or spin–orbit terms. In r²SCAN those are a mean of 0.36 eV (6%) off, and the differences between elements 0.51 eV (25%), of which 94% have the right sign. The three thresholds meet the marks that were set beforehand, and those differences miss theirs, of 20%. Neither check has a surface of this sort, so it's unchecked.", "slab": "Zr₃₆F₂O₇₁, over 133 Å². The slab was cut from the bulk crystal, with 3 trilayers, of which the lowest is held. Its back is bare and relaxed. The modified layer is the lowest, in r²SCAN+rVV10 in our DFT code, of those that learned potentials proposed after 5,772 trial structures. A plasma leaves a layer that is less ordered, and often thicker. Its lattice is r²SCAN+rVV10's, from our DFT code. Its free atoms were relaxed in r²SCAN in VASP, to a largest force of 0.04 eV/Å.", "threshold_in_r²SCAN": {"eV": 31.5, "between_eV": [30.83, 32.17], "found": "as the middle of those two kicks, to within 2.1%", "the_Zr_leaves_just_above_it_as": "ZrF₂O"}, "the_kicked_atoms": {"about": "In r²SCAN, before the kick. Bonds are judged by distance, up to 1.25 times the covalent radii's sum, but none is counted between a compound's cations, and only one for an H on a non-metal. Bader's charges scatter by about 0.1 e between like atoms.", "kicked_mass_Da": 91.2, "depth_of_the_Zr_under_the_highest_atom_Å": 1.15, "bonds_to_the_rest_Å": {"Zr–O": [2.02, 2.09, 2.16, 2.18, 2.19], "Zr–F": [2.17, 2.78]}, "in_the_way": "Going straight, a kicked Zr would pass 1.94 Å from F 108. They're 2.17 Å apart at rest, and their covalent radii sum to 2.32. That atom is carried off too.", "Bader_charges_e": {"the_kicked_Zr": 2.69, "mean_of_the_atoms_that_hold_it": {"F": -0.78, "O": -1.31}}, "the_slab's_gap_on_these_k_points_eV": 4.15}, "frozen_removal_energy": {"about": "The energy to take the kicked atoms far away with every atom frozen, theirs and the slab's, as single points on the r²SCAN structure. The slab and the free atoms are each neutral, and each the lowest that a few starting spins led to. The other methods start from r²SCAN's electronic states, and only rVV10 has long-range dispersion. Nothing relaxes, so it's more than a desorption energy.", "eV": {"r²SCAN": 24.5, "r²SCAN+rVV10": 24.83, "PBEsol": 24.91, "RPBE": 22.57, "HSE06": 24.87}, "the_methods": "agree that it costs energy", "spread_eV": 2.34, "spread_%_of_r²SCAN's": 9.6, "moments_in_r²SCAN_μB": {"free Zr": 4, "the slab that is left": 4.0}, "note": "That is r²SCAN's lowest state of the free atom, but the real one's has 2 unpaired electrons, by ASE's table."}, "trials_in_r²SCAN": [{"kick_eV": 25.0, "outcome": "the Zr turned back", "after_fs": 244, "steps_calculated": 140, "highest_rise_Å": 3.61, "gained_by_changes_of_spin_state_eV": 0.03, "drift_of_the_total_energy_%_of_the_kick": 1.3}, {"kick_eV": 29.91, "outcome": "the Zr turned back", "others_that_flew_clear_and_were_taken_out": ["F, with 2.99 eV along the normal"], "after_fs": 233, "steps_calculated": 135, "highest_rise_Å": 4.47, "gained_by_changes_of_spin_state_eV": 0.01, "drift_of_the_total_energy_%_of_the_kick": 1.0}, {"kick_eV": 30.83, "outcome": "the Zr turned back", "others_that_flew_clear_and_were_taken_out": ["F, with 2.51 eV along the normal"], "after_fs": 263, "steps_calculated": 155, "highest_rise_Å": 4.47, "gained_by_changes_of_spin_state_eV": 0.05, "drift_of_the_total_energy_%_of_the_kick": 0.1}, {"kick_eV": 32.17, "outcome": "ZrF₂O leaves", "after_fs": 164, "steps_calculated": 119, "highest_rise_Å": 5.11, "kinetic_energy_along_the_normal_eV": 3.21, "binding_that_remains_eV": 0.31, "spare_eV": 2.81, "gained_by_changes_of_spin_state_eV": 0.05, "drift_of_the_total_energy_%_of_the_kick": 0.6}, {"kick_eV": 34.6, "outcome": "ZrF₂ leaves", "after_fs": 99, "steps_calculated": 67, "highest_rise_Å": 4.92, "kinetic_energy_along_the_normal_eV": 7.69, "binding_that_remains_eV": 0.95, "spare_eV": 6.64, "gained_by_changes_of_spin_state_eV": 0.04, "drift_of_the_total_energy_%_of_the_kick": 0.4}], "the_slowest_flight_that_left": {"about": "In r²SCAN, after the kick of 32.17 eV. The rise, the kinetic energy and the pull are along the normal, for the centre of mass of the kicked atoms with any ligands that hung on them, less any that have broken away. Their moment is that within the PAW spheres, which hold only part of it.", "columns": ["fs", "rise_Å", "kinetic_energy_eV", "the_cell's_potential_energy_eV", "pull_back_eV_per_Å", "moment_μB"], "rows": [[6.6, 0.54, 30.27, 1.86, 5.98, 0.0], [13.53, 1.08, 26.49, 5.17, 7.87, 0.0], [19.71, 1.52, 22.68, 7.96, 9.24, 0.0], [27.91, 2.06, 17.32, 11.32, 11.0, 0.0], [37.5, 2.58, 11.79, 15.35, 10.26, 0.63], [47.22, 3.02, 7.31, 18.65, 10.37, 0.71], [63.13, 3.51, 2.53, 18.6, 7.23, 0.54], [94.39, 4.02, 0.66, 19.15, 4.84, 0.0], [135.66, 4.51, 1.55, 20.44, -4.36, 0.0], [159.27, 5.01, 1.99, 16.91, 3.18, 0.0]], "hardest_pull_eV_per_Å": 11.28, "at_a_rise_of_Å": 2.14, "as_ZrF₂O_comes_clear": {"angle_from_the_normal_deg": 21, "kinetic_energy_of_its_sideways_motion_eV": 0.48, "kinetic_energy_of_its_rotation_and_vibration_eV": 5.24, "kinetic_energy_of_the_slab_eV": 3.38, "largest_move_of_an_atom_of_the_slab_Å": 1.51}}, "least_energy_of_a_particle_that_could_give_the_kick": {"about": "By the kinematics of one elastic head-on collision, from the r²SCAN threshold. They hold only for one direct hit from behind the atom, as by an electron that has crossed a thin foil, and aren't thresholds for a plasma's ions.", "an_ion_eV": {"He": 196.0, "Ne": 53.1, "Ar": 37.2, "Kr": 31.6, "Xe": 32.6}, "an_electron_keV": 754.0}, "tests_of_the_method": {"The frozen removal energy in r²SCAN on a shifted 2×2 mesh": {"eV": 24.52, "difference_eV": 0.02, "difference_%": 0.1}}, "structure": {"about": "In Å, with atoms counted from 0.", "cell": [[11.97, 0.0, 0.0], [-4.981, 11.115, 0.0], [0.0, 0.0, 23.0]], "symbols": ["O", "O", "O", "O", "O", "O", "O", "O", "O", "Zr", "Zr", "Zr", "O", "O", "O", "Zr", "Zr", "Zr", "Zr", "Zr", "Zr", "O", "O", "O", "Zr", "Zr", "Zr", "O", "O", "O", "O", "O", "O", "O", "O", "O", "O", "O", "O", "O", "O", "O", "O", "O", "O", "Zr", "Zr", "Zr", "O", "O", "O", "Zr", "Zr", "Zr", "Zr", "Zr", "Zr", "O", "O", "O", "Zr", "Zr", "Zr", "O", "O", "O", "O", "O", "O", "O", "O", "O", "O", "O", "O", "O", "O", "O", "O", "O", "O", "Zr", "Zr", "Zr", "O", "O", "O", "Zr", "Zr", "Zr", "Zr", "Zr", "Zr", "O", "O", "O", "Zr", "Zr", "Zr", "O", "O", "O", "O", "O", "O", "O", "O", "F", "F"], "positions": [[-3.298, 10.642, 2.0], [2.352, 6.937, 2.0], [8.003, 3.232, 2.0], [5.032, 4.147, 2.446], [10.682, 0.442, 2.446], [-0.619, 7.852, 2.446], [4.436, 0.532, 2.537], [5.106, 7.942, 2.537], [-1.214, 4.237, 2.537], [-1.773, 9.757, 2.899], [3.877, 6.052, 2.899], [9.528, 2.347, 2.899], [2.582, 4.364, 2.926], [8.232, 0.659, 2.926], [-3.069, 8.069, 2.926], [3.832, 2.599, 3.155], [4.501, 10.009, 3.155], [-1.819, 6.304, 3.155], [0.657, 3.833, 3.431], [6.307, 0.128, 3.431], [6.976, 7.538, 3.431], [1.8, 2.027, 3.142], [2.47, 9.437, 3.142], [8.12, 5.732, 3.142], [0.589, 0.353, 3.428], [1.258, 7.762, 3.428], [6.909, 4.058, 3.428], [5.876, 2.143, 3.948], [6.546, 9.553, 3.948], [0.226, 5.848, 3.948], [0.108, 9.667, 4.149], [5.758, 5.962, 4.149], [-0.562, 2.257, 4.149], [-2.708, 10.508, 4.498], [2.943, 6.803, 4.498], [8.593, 3.098, 4.498], [3.778, 2.977, 5.133], [4.443, 10.38, 5.154], [-1.87, 6.674, 5.148], [1.044, 3.92, 5.52], [6.702, 0.215, 5.524], [7.367, 7.636, 5.52], [0.25, 0.312, 5.743], [0.926, 7.73, 5.746], [6.553, 4.013, 5.745], [5.556, 2.07, 6.065], [6.204, 9.493, 6.055], [-0.109, 5.781, 6.054], [4.25, 0.464, 6.164], [4.917, 7.887, 6.189], [-1.395, 4.182, 6.212], [0.397, 9.714, 6.302], [6.058, 6.008, 6.319], [-0.295, 2.309, 6.312], [-2.671, 11.002, 6.496], [2.974, 7.331, 6.532], [8.595, 3.609, 6.521], [-1.554, 9.137, 6.626], [4.108, 5.432, 6.659], [9.746, 1.729, 6.601], [2.808, 3.848, 6.743], [8.444, 0.155, 6.808], [-2.86, 7.528, 6.783], [1.767, 1.885, 7.097], [2.453, 9.318, 7.117], [8.108, 5.604, 7.075], [1.652, 5.701, 7.305], [7.306, 1.989, 7.316], [-3.996, 9.397, 7.318], [4.47, 2.842, 7.651], [5.249, 10.366, 7.696], [-1.066, 6.659, 7.684], [0.44, 10.282, 8.331], [6.126, 6.643, 8.316], [-0.228, 2.812, 8.376], [-2.373, 11.084, 8.646], [3.271, 7.364, 8.679], [9.004, 3.645, 8.622], [2.46, 3.764, 8.865], [8.132, 0.113, 8.931], [-3.172, 7.467, 8.895], [1.537, 1.784, 9.261], [2.137, 9.283, 9.404], [7.744, 5.525, 9.446], [0.294, 0.207, 9.72], [0.914, 7.596, 9.688], [6.437, 3.956, 9.171], [2.034, 5.777, 9.391], [7.704, 2.153, 9.508], [-3.59, 9.482, 9.399], [4.521, 3.358, 9.614], [5.225, 10.738, 9.678], [-1.108, 7.028, 9.662], [5.782, 1.644, 10.008], [6.483, 8.969, 9.98], [0.136, 5.21, 9.949], [-0.479, 11.003, 9.946], [5.147, 7.292, 9.914], [-1.311, 3.577, 9.903], [-1.716, 9.115, 10.283], [3.908, 5.371, 10.272], [9.773, 1.627, 10.208], [3.295, 1.76, 10.353], [4.005, 9.18, 10.375], [-2.287, 5.491, 10.331], [1.032, 10.111, 10.838], [6.612, 6.305, 10.842], [8.135, 3.457, 11.053], [0.413, 2.681, 10.873]], "held_atoms": [0, 1, 2, 3, 4, 5, 6, 7, 8, 9, 10, 11, 12, 13, 14, 15, 16, 17, 18, 19, 20, 21, 22, 23, 24, 25, 26, 27, 28, 29, 30, 31, 32, 33, 34, 35], "kicked_atoms": [98], "direction_of_the_kick": [0, 0, 1], "moves_of_over_0.2_Å_by_the_end_of_the_trial_at_32.17_eV": {"O 50": [0.01, -0.02, 0.27], "O 57": [0.07, -0.07, 0.2], "Zr 61": [0.16, 0.05, 0.25], "Zr 62": [0.13, -0.16, 0.21], "O 67": [0.12, 0.1, 0.14], "O 68": [0.01, -0.18, 0.14], "O 69": [0.16, 0.14, 0.18], "O 70": [0.11, 0.03, 0.32], "O 71": [0.19, -0.04, 0.24], "O 73": [-0.18, -0.26, 0.07], "O 74": [0.11, -0.94, -0.06], "O 77": [-0.3, 0.26, 0.8], "O 79": [0.15, -0.06, 0.16], "O 80": [0.22, -0.14, 0.31], "Zr 81": [0.03, -0.24, -0.09], "Zr 82": [0.19, 0.15, -0.06], "Zr 83": [-0.31, -0.09, 0.0], "O 84": [0.08, -0.11, 0.61], "O 85": [0.14, 0.22, -0.43], "O 86": [-0.15, -0.01, 0.96], "Zr 88": [-0.01, -0.03, 0.45], "Zr 89": [0.09, -0.14, 0.21], "Zr 90": [-0.04, -0.09, 0.24], "Zr 91": [0.1, -0.06, 0.38], "Zr 92": [0.4, 0.41, 0.11], "O 93": [-0.14, -0.07, 0.22], "O 95": [0.07, 0.48, 0.45], "Zr 98": [-0.93, -0.02, 5.11], "O 99": [0.0, 0.12, 0.21], "O 101": [-1.11, 0.16, 1.01], "O 103": [0.09, 0.04, 0.35], "O 104": [0.48, 0.22, 4.59], "O 105": [0.0, -0.19, -0.12], "O 106": [-0.03, 0.24, 0.06], "F 107": [0.0, 0.14, 4.29], "F 108": [-2.81, 0.04, 5.88]}}, "run_times": ["r²SCAN relaxation in VASP (109 atoms): 953 s on 32 vCPUs (AMD EPYC).", "single point in VASP (r²SCAN), 6 runs (105 to 109 atoms): 146 to 3,427 s each on 32 vCPUs (AMD EPYC, Intel Xeon).", "single points of a free atom or molecule in VASP, in several spin states (r²SCAN), 3 runs (1 to 4 atoms): 130 to 1,186 s each on 16 vCPUs (AMD EPYC, Intel Xeon).", "a leg of a r²SCAN trajectory in VASP, 42 runs (109 atoms): 1,255 to 11,093 s each on 32 vCPUs (AMD EPYC, Intel Xeon).", "single points in VASP (r²SCAN, r²SCAN+rVV10, PBEsol, RPBE), 2 runs (108 to 109 atoms): 420 to 1,037 s each on 32 vCPUs (AMD EPYC).", "single points of a free atom or molecule in VASP, in several spin states (r²SCAN, r²SCAN+rVV10, PBEsol, RPBE) (1 atoms): 1,006 s on 16 vCPUs (AMD EPYC).", "r²SCAN single point in VASP, with Bader's charges by critic2 (109 atoms): 203 s on 32 vCPUs (AMD EPYC).", "single points in VASP (r²SCAN, HSE06), 2 runs (108 to 109 atoms): 1,190 to 4,101 s each on 32 vCPUs (AMD EPYC, Intel Xeon).", "single points of a free atom or molecule in VASP, in several spin states (r²SCAN, HSE06) (1 atoms): 779 s on 16 vCPUs (Intel Xeon)."]}